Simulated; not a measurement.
{"material": "amorphous Sc₀.₇Al₀.₃O₁.₂₉N₀.₁₄ on GaN", "family": "amorphous insulators on GaN and silicon carbide", "design": {"channel": "GaN", "host": "Sc", "guest": "Al", "share": 0.3, "nitrogen": 0.1}, "what": "one cell of amorphous Sc₀.₇Al₀.₃O₁.₂₉N₀.₁₄", "formula": "Al14Sc33N7O60", "method": "Quenched from the melt with the learned potential PET-MAD, which also gave the vibrations, and relaxed with its cell in r²SCAN (our DFT code). The gap with vibrations is from one snapshot, so its difference from the gap at rest is noisy. A gap is at Γ. It passes over one filled level for every 20 anions, and up to as many empty ones that are spread over fewer than ten atoms. The optical permittivity is from r²SCAN in VASP.", "check_against_measurements": {"summary": "Barriers for holes were compared with 18 photoemission values from three groups, mostly of simple oxides on GaN. A change of insulator within one group's values was 0.63 eV off, against 1.03 eV for predicting no change, but among the metal oxides alone it was hardly better than predicting no change. Barriers for electrons failed the same check (1.6 eV off, no better than no change), and oxynitrides, the interface's own dipole and the other properties are unchecked.", "properties": {"barrier for holes": {"bar": "missed, with an error in a change of 0.63 eV, where 0.5 was allowed and predicting no change gives 1.03", "least_change_taken_as_resolved": "0.65 eV"}}, "failed": {"barrier for electrons": "an error in a change of 1.63 eV, against a bar of 0.50 and 1.60 for predicting no change"}}, "known_limit": "Against 12 measured cases on GaN and SiC, ten of this method's conduction edges were within about 0.8 eV, as often high as low. MgO's was about 3 eV too low, and that of an oxide of Al and Ti 1.5 eV too high. So a change in the barrier for electrons between insulators was no better than predicting none.", "caveats": ["By our own rule, a cell is partly crystallised if its cations' strongest Bragg peak is over half a perfect crystal's. Glassy ones have 0.15 to 0.4 of it, and some lie between.", "The hybrid's gaps of these glasses can miss those of real films by about 2 eV either way. Silica's is 9.9 eV against a measured 8.9 (Afanas'ev and Stesmans, 2000), and MgO's barriers on GaN are 2.3 eV for holes and 0.1 for electrons, against a measured 1.2 and 2.8 (Supardan and colleagues, 2019)."], "quench_ps": 13.8, "partly_crystallised": false, "gap_ev": {"r2scan": 3.944, "hse06": 4.897, "dielectric_dependent_pbe0": 5.717, "dielectric_dependent_pbe0_with_vibrations": 5.158}, "cations": {"Al": {"anions_around": 4.143, "median_bond_angstrom": 1.784}, "Sc": {"anions_around": 5.576, "median_bond_angstrom": 2.117}}, "largest_force_left_ev_angstrom": 0.036, "structure_from_learned_potential": {"lattice_angstrom": [[11.361, 0.0, 0.0], [0.0, 11.361, 0.0], [0.0, 0.0, 11.361]], "sites_fractional": [["O", 0.9887, 0.7097, 0.3587], ["O", 0.9532, 0.1731, 0.1867], ["O", 0.7802, 0.0136, 0.7173], ["Sc", 0.0825, 0.6355, 0.2077], ["O", 0.1864, 0.1678, 0.0855], ["Sc", 0.9251, 0.061, 0.6218], ["Sc", 0.0778, 0.3163, 0.7328], ["O", 0.7063, 0.7111, 0.6509], ["Sc", 0.7757, 0.2445, 0.3081], ["Sc", 0.4469, 0.9968, 0.1109], ["Sc", 0.1507, 0.4357, 0.9876], ["O", 0.619, 0.5154, 0.7888], ["N", 0.3467, 0.9248, 0.3702], ["O", 0.3942, 0.3364, 0.3968], ["O", 0.1276, 0.3939, 0.5791], ["Sc", 0.7313, 0.9412, 0.1592], ["Al", 0.0994, 0.1288, 0.2093], ["Sc", 0.8107, 0.3182, 0.5544], ["O", 0.111, 0.4876, 0.2878], ["Sc", 0.7562, 0.9917, 0.4155], ["O", 0.0062, 0.3835, 0.0639], ["Al", 0.6852, 0.5573, 0.6525], ["Al", 0.5217, 0.6138, 0.8562], ["Sc", 0.4102, 0.902, 0.8057], ["O", 0.3646, 0.5383, 0.8621], ["O", 0.1396, 0.2456, 0.3085], ["O", 0.8206, 0.5712, 0.4277], ["O", 0.9891, 0.1455, 0.9177], ["Sc", 0.8702, 0.2021, 0.0303], ["O", 0.1352, 0.9658, 0.9302], ["N", 0.2414, 0.1154, 0.5147], ["O", 0.6746, 0.3574, 0.4057], ["Al", 0.6784, 0.5147, 0.3983], ["O", 0.6155, 0.1464, 0.8259], ["N", 0.4632, 0.7268, 0.7562], ["O", 0.4791, 0.3192, 0.8531], ["Sc", 0.0004, 0.3545, 0.2457], ["O", 0.5954, 0.5241, 0.5314], ["Al", 0.2505, 0.4912, 0.5789], ["N", 0.9752, 0.6862, 0.6532], ["O", 0.6025, 0.9463, 0.4819], ["Al", 0.3176, 0.6616, 0.7726], ["O", 0.7448, 0.7639, 0.1055], ["O", 0.8214, 0.4761, 0.6563], ["O", 0.2886, 0.9288, 0.6541], ["Sc", 0.171, 0.8098, 0.9996], ["Sc", 0.5137, 0.3513, 0.5297], ["Al", 0.2445, 0.9036, 0.2458], ["Al", 0.2639, 0.0884, 0.6712], ["O", 0.4968, 0.1727, 0.5323], ["O", 0.8062, 0.838, 0.8683], ["O", 0.1975, 0.7578, 0.2587], ["Sc", 0.9577, 0.9621, 0.9039], ["O", 0.9897, 0.807, 0.0107], ["Sc", 0.9753, 0.5978, 0.4927], ["Sc", 0.3755, 0.1594, 0.4023], ["O", 0.1343, 0.8521, 0.5035], ["O", 0.7168, 0.0866, 0.2662], ["Sc", 0.3621, 0.5568, 0.0682], ["Sc", 0.925, 0.5606, 0.7739], ["O", 0.0002, 0.9211, 0.73], ["O", 0.2276, 0.3239, 0.8576], ["Sc", 0.0849, 0.2206, 0.4755], ["O", 0.524, 0.6309, 0.0082], ["Sc", 0.6272, 0.1033, 0.6296], ["Al", 0.4699, 0.1643, 0.8775], ["O", 0.8096, 0.3505, 0.1767], ["O", 0.9136, 0.5988, 0.1577], ["O", 0.1127, 0.9835, 0.2592], ["O", 0.2997, 0.9005, 0.0995], ["O", 0.7669, 0.1404, 0.5113], ["Sc", 0.3376, 0.6974, 0.3681], ["O", 0.5535, 0.9458, 0.7113], ["Al", 0.3275, 0.2325, 0.1181], ["O", 0.7898, 0.0332, 0.0067], ["Sc", 0.1695, 0.1312, 0.9116], ["N", 0.4028, 0.6044, 0.2322], ["O", 0.4886, 0.7518, 0.4501], ["Sc", 0.5631, 0.7008, 0.1684], ["O", 0.2243, 0.6232, 0.6598], ["O", 0.8374, 0.8802, 0.2918], ["O", 0.0462, 0.4584, 0.8339], ["Sc", 0.8239, 0.693, 0.2741], ["N", 0.5595, 0.8854, 0.216], ["Sc", 0.8502, 0.467, 0.0473], ["O", 0.8685, 0.9002, 0.5246], ["O", 0.5152, 0.9509, 0.9469], ["Sc", 0.123, 0.7972, 0.6737], ["O", 0.3554, 0.0955, 0.7981], ["Sc", 0.2979, 0.4445, 0.2955], ["O", 0.1352, 0.1459, 0.7312], ["O", 0.7858, 0.3355, 0.9357], ["O", 0.2371, 0.7753, 0.8394], ["O", 0.3678, 0.4113, 0.6476], ["O", 0.9475, 0.2419, 0.6354], ["Sc", 0.8473, 0.8212, 0.6826], ["Al", 0.2536, 0.9523, 0.498], ["Sc", 0.6789, 0.9781, 0.8632], ["Al", 0.3568, 0.3917, 0.8016], ["O", 0.6566, 0.2968, 0.6486], ["Al", 0.5049, 0.8886, 0.3703], ["O", 0.9975, 0.07, 0.4574], ["N", 0.3025, 0.3922, 0.1112], ["Sc", 0.6553, 0.333, 0.8198], ["O", 0.2785, 0.5524, 0.4423], ["O", 0.9201, 0.3153, 0.4033], ["O", 0.1826, 0.6121, 0.0448], ["Sc", 0.0021, 0.897, 0.3908], ["Al", 0.8472, 0.7416, 0.9891], ["O", 0.3781, 0.1326, 0.2289], ["O", 0.4227, 0.1584, 0.0201], ["Sc", 0.558, 0.7961, 0.608], ["O", 0.8433, 0.6018, 0.9233], ["O", 0.6629, 0.6053, 0.2749]]}, "structure_after_r2scan": {"lattice_angstrom": [[11.419, -0.084, -0.076], [-0.084, 11.243, 0.132], [-0.076, 0.132, 11.337]], "sites_fractional": [["O", 0.9863, 0.7179, 0.3478], ["O", 0.9469, 0.1792, 0.191], ["O", 0.7821, 0.0116, 0.7175], ["Sc", 0.0757, 0.6432, 0.1968], ["O", 0.1755, 0.1707, 0.0909], ["Sc", 0.9224, 0.0581, 0.6177], ["Sc", 0.0748, 0.3021, 0.7436], ["O", 0.7066, 0.7095, 0.6547], ["Sc", 0.7716, 0.2501, 0.311], ["Sc", 0.4422, 0.0019, 0.1149], ["Sc", 0.1477, 0.4332, 0.9873], ["O", 0.6152, 0.5106, 0.7937], ["N", 0.3449, 0.9304, 0.3647], ["O", 0.3908, 0.3374, 0.3985], ["O", 0.1296, 0.3842, 0.5855], ["Sc", 0.7302, 0.9482, 0.157], ["Al", 0.0922, 0.1358, 0.2158], ["Sc", 0.8107, 0.3182, 0.5574], ["O", 0.0956, 0.4999, 0.295], ["Sc", 0.7488, 0.9919, 0.4139], ["O", 0.0014, 0.3891, 0.0678], ["Al", 0.6836, 0.5547, 0.6595], ["Al", 0.5213, 0.6094, 0.8597], ["Sc", 0.4103, 0.9009, 0.7992], ["O", 0.3681, 0.5314, 0.8657], ["O", 0.1395, 0.2561, 0.3101], ["O", 0.8288, 0.5668, 0.4263], ["O", 0.0029, 0.1522, 0.9087], ["Sc", 0.8854, 0.2011, 0.0213], ["O", 0.1445, 0.9642, 0.9206], ["N", 0.241, 0.1145, 0.5081], ["O", 0.6724, 0.3586, 0.4097], ["Al", 0.6826, 0.5168, 0.4027], ["O", 0.6234, 0.1431, 0.8263], ["N", 0.4642, 0.7242, 0.757], ["O", 0.4836, 0.3062, 0.8634], ["Sc", 0.9922, 0.3609, 0.251], ["O", 0.5985, 0.525, 0.534], ["Al", 0.2514, 0.484, 0.5843], ["N", 0.9783, 0.683, 0.6457], ["O", 0.5978, 0.9445, 0.4817], ["Al", 0.3191, 0.6559, 0.7737], ["O", 0.7418, 0.773, 0.101], ["O", 0.8139, 0.4686, 0.667], ["O", 0.2924, 0.9247, 0.6482], ["Sc", 0.1765, 0.8091, 0.997], ["Sc", 0.5129, 0.3509, 0.5311], ["Al", 0.2383, 0.9055, 0.2443], ["Al", 0.2699, 0.0871, 0.664], ["O", 0.4962, 0.1697, 0.5301], ["O", 0.8183, 0.8379, 0.8711], ["O", 0.1965, 0.7567, 0.2533], ["Sc", 0.9681, 0.963, 0.8993], ["O", 0.9989, 0.8088, 0.015], ["Sc", 0.9874, 0.5993, 0.4791], ["Sc", 0.3779, 0.158, 0.3991], ["O", 0.1338, 0.8488, 0.4986], ["O", 0.7126, 0.0919, 0.2637], ["Sc", 0.3594, 0.5587, 0.0699], ["Sc", 0.928, 0.5558, 0.7711], ["O", 0.0036, 0.9191, 0.7256], ["O", 0.2299, 0.3208, 0.8632], ["Sc", 0.0886, 0.2249, 0.4806], ["O", 0.5224, 0.6328, 0.0108], ["Sc", 0.6267, 0.1025, 0.6309], ["Al", 0.477, 0.1432, 0.8833], ["O", 0.8107, 0.3754, 0.1937], ["O", 0.9058, 0.6208, 0.1384], ["O", 0.1098, 0.9869, 0.2615], ["O", 0.2974, 0.905, 0.1005], ["O", 0.7652, 0.14, 0.5098], ["Sc", 0.3331, 0.6942, 0.3675], ["O", 0.5591, 0.94, 0.7139], ["Al", 0.3187, 0.2341, 0.1159], ["O", 0.7997, 0.0357, 0.0042], ["Sc", 0.1964, 0.1295, 0.9143], ["N", 0.4001, 0.6054, 0.2335], ["O", 0.4809, 0.7504, 0.4515], ["Sc", 0.5601, 0.7032, 0.1709], ["O", 0.2252, 0.6171, 0.6616], ["O", 0.8331, 0.886, 0.2912], ["O", 0.0452, 0.4503, 0.835], ["Sc", 0.8215, 0.6995, 0.2703], ["N", 0.5569, 0.8876, 0.2162], ["Sc", 0.8459, 0.4683, 0.0454], ["O", 0.8639, 0.901, 0.5235], ["O", 0.5126, 0.9779, 0.9456], ["Sc", 0.125, 0.794, 0.6718], ["O", 0.3688, 0.0912, 0.7833], ["Sc", 0.2845, 0.4385, 0.2989], ["O", 0.1481, 0.1424, 0.7309], ["O", 0.785, 0.3313, 0.9431], ["O", 0.2434, 0.7722, 0.8378], ["O", 0.3712, 0.4058, 0.6531], ["O", 0.9454, 0.2369, 0.6397], ["Sc", 0.851, 0.8159, 0.6834], ["Al", 0.2527, 0.9507, 0.4931], ["Sc", 0.6881, 0.9737, 0.8621], ["Al", 0.363, 0.382, 0.8085], ["O", 0.6536, 0.2926, 0.6483], ["Al", 0.5004, 0.888, 0.3695], ["O", 0.9981, 0.0731, 0.4567], ["N", 0.2957, 0.3943, 0.1151], ["Sc", 0.6557, 0.3271, 0.8214], ["O", 0.2713, 0.5471, 0.4444], ["O", 0.9186, 0.315, 0.4089], ["O", 0.181, 0.6116, 0.0415], ["Sc", 0.9965, 0.9023, 0.3917], ["Al", 0.856, 0.7366, 0.9982], ["O", 0.3941, 0.1443, 0.2214], ["O", 0.3775, 0.1498, 0.001], ["Sc", 0.5579, 0.7923, 0.6081], ["O", 0.8463, 0.6031, 0.9163], ["O", 0.6623, 0.6133, 0.282]]}, "run_times": ["r²SCAN and HSE06 on the channel's crystal in our DFT code (4 atoms): 11 s on 16 vCPUs (Intel Xeon).", "melt, quench and vibrations of the glass with PET-MAD, 6 runs (114 atoms): 1,691 to 1,789 s each on 4 vCPUs (AMD EPYC).", "r²SCAN relaxation of the glass in our DFT code, 6 runs (114 atoms): 129 to 417 s each on 16 vCPUs (AMD EPYC, Intel Xeon).", "levels of the glass in our DFT code, once with HSE06 and twice with dielectric-dependent PBE0, 6 runs (114 atoms): 328 to 854 s each on 16 vCPUs (Intel Xeon).", "melt and quench of the insulator on the channel with PET-MAD, 10 runs (298 atoms): 1,222 to 1,636 s each on 16 vCPUs (AMD EPYC).", "r²SCAN relaxation of the stack in our DFT code, 10 runs (388 atoms): 391 to 785 s each on 16 vCPUs (AMD EPYC, Intel Xeon)."]}